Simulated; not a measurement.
{"material": "amorphous SiO₂/largely crystalline HfO₂ with an oxide layer of 50% Ge and 50% Mo", "family": "dipole layers between amorphous silica and largely crystalline hafnia", "design": {"dopant": "Mo", "codopant": "Ge", "share": 50}, "added_cations_1e14_per_cm2": {"Ge": 3.63, "Mo": 3.63}, "method": "Learned potentials made this structure. NEP89 quenched the two films, and PET-MAD relaxed them, and then, with every mass set to 25 u, melted the middle of the stack at 5000 K, held it at 3200 K for 4.5 ps, cooled it to 1400 K in 9 ps and then to 100 K, and relaxed it. r²SCAN at 500 eV (PAW, Γ point, dipole correction) then relaxed it for up to 12 steps, towards 0.12 eV/Å. Atoms tagged 0 stayed where the potentials put them, and those tagged 2 moved as one body. The undoped stacks' and crystalline oxides' values were calculated beforehand in the DFT code, with the same PAW files. A threshold shift is the vacuum step of a blank, which is the same stack with a layer of HfO₂, less this stack's.", "check_against_measurements": "This method missed its check: for six elements, differences between mean shifts were 0.32 V off, where 0.25 was allowed and predicting no change gives 0.44. That supports a large change's direction, and not its size. The other quantities are unchecked. No measured shift was compared for Ge. No measured shift was compared for Mo.", "limits": "There is no silicon channel, gate metal or fixed charge, and the layer was put at the interface by hand. The potentials have no explicit long-range electrostatics. PET-MAD's energies favour large dipoles more than r²SCAN's do, so it probably exaggerates differences between layers. The slab's free faces can set its gap. The melt's height is fixed by an assumed volume for each oxide, which the added thickness mostly repeats.", "note": "This is one small glass. Its step scatters from glass to glass by 0.6 to 1.2 V, depending on the layer, so only the mean of many is a prediction. A state's shares are as the DFT code divides it among the atoms, and another division would give other shares.", "zero_of_the_shifts": "The blank only adds HfO₂ to HfO₂, which should shift nothing, yet its vacuum step lies 0.26 ± 0.05 V from that of the stack with no layer, for an unknown cause. So the zero of these shifts is unsure by about that much, and those from the blank were mostly more negative than the measured ones.", "threshold_shift_of_all_cells_V": {"mean": -0.362, "standard_error": 0.067, "cells": 127, "mean_from_the_stack_with_no_layer": -0.097}, "r2SCAN": {"vacuum_step_hafnia_less_silica_eV": -0.538, "slab_gap_eV": 1.584, "highest_filled_state_shares": {"Si": 0.0, "O": 0.95, "Hf": 0.05, "Ge": 0.0, "Mo": 0.0}, "lowest_empty_state_shares": {"Si": 0.02, "O": 0.37, "Hf": 0.0, "Ge": 0.01, "Mo": 0.6}, "threshold_shift_V": -0.834, "largest_force_left_eV_per_angstrom": 0.094, "dopants": {"Ge": {"effective_coordination_number": 3.98, "oxygen_bond_angstrom": 1.743, "share_of_its_oxygens_on_Si": 0.29, "share_of_its_oxygens_on_Hf": 0.29}, "Mo": {"effective_coordination_number": 3.85, "oxygen_bond_angstrom": 1.778, "share_of_its_oxygens_on_Si": 0.18, "share_of_its_oxygens_on_Hf": 0.24}}, "Si_O_Si_bridges": 43, "oxygens_on_one_Si": 10, "O_O_bonds": 0}, "structure_from_the_learned_potentials": {"cell_angstrom": [10.5, 10.5, 30.0], "elements": "Si Si Si O Si O Si O O O O Si Si Si Si O O Si O Si Si O O Si O Si O O Si O O Si O Si O Si Si O Si Si Si O O O O O O O O Si O O O O Si O O O O O O O O O O O O O O O O O O Hf Hf O O O O O O O O O Hf O O O O O O O O Hf O O O Hf O Hf O O Hf O Hf Hf Hf O O O Hf O O Hf Hf O O Hf O O Hf Hf O O O Hf Hf O O Hf Hf O Hf O O O O Hf Hf O O Hf O O O O Ge O Ge Ge O O O O Mo O O O O O Mo O O Mo O O Ge O O Mo O O", "tags": "1011110001110111010111011010011010000100011100000101010010010000010101112111121121112221222121112212112211222222221122221121211112112121121212211111111111111111111111111111", "positions_angstrom": [[4.265, 7.037, 10.504], [4.583, 10.281, 6.237], [5.842, 5.319, 12.128], [0.177, 0.687, 11.269], [7.991, 5.738, 17.596], [8.54, 4.077, 10.133], [7.96, 3.932, 8.622], [3.571, 0.845, 5.479], [2.392, 4.998, 7.741], [2.038, 2.062, 12.397], [5.676, 7.017, 9.708], [8.713, 6.613, 12.066], [2.43, 1.911, 5.996], [1.797, 0.823, 11.379], [4.855, 2.959, 10.613], [2.766, 0.954, 10.022], [4.439, 0.126, 7.84], [2.052, 3.601, 11.86], [9.932, 1.533, 7.495], [9.672, 3.965, 11.282], [9.143, 1.144, 11.433], [4.61, 6.365, 11.928], [4.771, 2.489, 9.017], [1.945, 8.558, 11.25], [5.879, 4.165, 10.983], [3.667, 1.329, 8.641], [3.161, 6.143, 9.774], [2.744, 3.464, 5.567], [8.448, 7.494, 6.794], [8.849, 7.498, 13.41], [2.11, 9.917, 12.103], [3.612, 7.319, 6.524], [2.003, 4.678, 13.067], [7.721, 10.218, 6.055], [0.664, 5.128, 5.875], [2.115, 6.365, 8.572], [6.062, 6.389, 8.262], [9.196, 2.633, 12.078], [2.249, 4.91, 6.116], [8.604, 1.15, 8.349], [9.87, 1.815, 5.891], [3.434, 3.616, 11.027], [0.82, 8.684, 10.043], [9.125, 7.377, 10.694], [9.361, 3.34, 5.554], [0.924, 1.578, 5.426], [7.606, 2.42, 8.164], [9.434, 7.773, 8.071], [8.337, 8.736, 5.753], [10.202, 7.587, 9.493], [4.711, 6.505, 7.402], [5.444, 1.701, 11.507], [7.852, 10.403, 7.668], [7.923, 0.448, 12.281], [9.651, 4.77, 6.297], [9.295, 4.494, 7.87], [0.638, 6.301, 9.212], [6.132, 10.405, 5.71], [3.072, 6.178, 5.468], [9.622, 5.273, 12.231], [4.128, 8.732, 5.938], [7.008, 7.414, 7.487], [8.808, 6.131, 5.963], [6.715, 4.896, 8.252], [2.352, 7.602, 7.533], [1.421, 7.329, 12.171], [8.712, 0.802, 5.312], [3.477, 8.426, 10.687], [2.51, 1.845, 7.623], [8.673, 0.934, 9.914], [7.192, 6.142, 11.974], [0.746, 3.787, 10.885], [8.731, 1.668, 24.615], [3.276, 6.83, 20.536], [8.603, 10.284, 20.567], [3.395, 0.22, 15.9], [9.273, 8.829, 15.736], [8.7, 3.419, 22.66], [8.575, 6.194, 16.15], [5.958, 7.362, 15.014], [1.046, 8.654, 24.688], [4.853, 6.876, 19.239], [7.392, 8.494, 20.655], [2.058, 10.302, 18.906], [4.855, 5.156, 23.145], [8.734, 8.661, 24.624], [8.698, 10.408, 22.668], [2.145, 5.01, 20.384], [5.975, 3.41, 22.848], [3.485, 1.661, 24.627], [8.704, 6.919, 22.659], [2.022, 1.545, 20.837], [0.73, 6.913, 22.859], [3.242, 3.314, 20.501], [5.34, 9.728, 12.62], [0.128, 3.384, 19.497], [3.486, 8.652, 24.615], [7.444, 6.91, 24.241], [6.756, 9.17, 17.279], [10.111, 5.165, 23.146], [9.905, 8.639, 21.028], [4.474, 10.209, 18.79], [7.439, 3.414, 24.241], [3.452, 6.89, 22.667], [8.614, 6.864, 20.455], [3.303, 10.381, 20.592], [10.111, 8.66, 23.158], [3.445, 10.413, 22.67], [3.446, 3.401, 22.661], [3.484, 5.148, 24.621], [10.111, 1.662, 23.153], [1.044, 1.663, 24.683], [1.041, 5.162, 24.679], [7.442, 10.412, 24.249], [5.966, 8.656, 19.233], [4.48, 5.44, 16.329], [0.723, 3.412, 22.862], [2.196, 10.408, 24.258], [6.295, 8.658, 24.672], [0.724, 10.41, 22.875], [8.828, 3.608, 20.445], [5.899, 5.122, 19.359], [6.29, 5.161, 24.67], [2.132, 8.667, 20.877], [8.731, 5.169, 24.612], [0.639, 5.377, 18.966], [5.743, 1.702, 18.997], [9.554, 1.616, 20.947], [6.924, 0.126, 19.545], [2.194, 6.904, 24.252], [0.76, 8.651, 19.37], [4.554, 5.114, 21.071], [4.854, 1.662, 23.151], [9.966, 5.341, 21.021], [6.292, 1.667, 24.674], [9.965, 10.306, 19.078], [6.697, 4.805, 17.522], [4.862, 8.656, 23.148], [0.7, 1.513, 19.19], [5.97, 10.411, 22.864], [9.993, 7.16, 18.936], [2.195, 3.408, 24.25], [5.976, 6.906, 22.85], [4.738, 3.518, 19.114], [5.089, 1.657, 14.126], [2.548, 2.556, 18.666], [1.711, 6.332, 13.575], [1.476, 8.857, 17.044], [4.37, 1.72, 15.75], [1.925, 3.075, 17.064], [3.179, 6.914, 14.308], [0.507, 6.501, 14.819], [5.548, 1.674, 16.992], [4.1, 8.266, 17.086], [6.13, 0.645, 12.942], [5.552, 4.826, 13.658], [4.684, 8.752, 20.97], [8.435, 0.826, 16.835], [1.381, 4.709, 17.246], [3.143, 2.956, 15.778], [3.042, 9.574, 17.276], [9.058, 4.936, 18.533], [7.264, 2.816, 19.548], [7.825, 9.945, 16.12], [4.658, 1.564, 20.874], [7.384, 5.221, 20.708], [9.434, 7.213, 15.039], [7.385, 6.932, 18.637], [0.709, 1.829, 17.153], [4.79, 6.142, 14.84], [6.945, 10.447, 14.625], [1.991, 7.034, 18.979]]}, "structure_after_r2SCAN": {"cell_angstrom": [10.5, 10.5, 30.0], "elements": "Si Si Si O Si O Si O O O O Si Si Si Si O O Si O Si Si O O Si O Si O O Si O O Si O Si O Si Si O Si Si Si O O O O O O O O Si O O O O Si O O O O O O O O O O O O O O O O O O Hf Hf O O O O O O O O O Hf O O O O O O O O Hf O O O Hf O Hf O O Hf O Hf Hf Hf O O O Hf O O Hf Hf O O Hf O O Hf Hf O O O Hf Hf O O Hf Hf O Hf O O O O Hf Hf O O Hf O O O O Ge O Ge Ge O O O O Mo O O O O O Mo O O Mo O O Ge O O Mo O O", "tags": "1011110001110111010111011010011010000100011100000101010010010000010101112111121121112221222121112212112211222222221122221121211112112121121212211111111111111111111111111111", "positions_angstrom": [[4.296, 7.004, 10.498], [4.583, 10.281, 6.237], [5.871, 5.271, 12.161], [0.272, 0.633, 11.197], [8.42, 5.564, 17.375], [8.588, 4.034, 10.122], [7.96, 3.932, 8.622], [3.571, 0.845, 5.479], [2.392, 4.998, 7.741], [2.086, 2.003, 12.41], [5.708, 6.994, 9.71], [8.754, 6.552, 12.053], [2.43, 1.911, 5.996], [1.874, 0.776, 11.38], [4.942, 2.894, 10.62], [2.815, 0.916, 10.017], [4.439, 0.126, 7.84], [2.125, 3.541, 11.874], [9.932, 1.533, 7.495], [9.731, 3.908, 11.265], [9.257, 1.091, 11.391], [4.625, 6.28, 11.892], [4.771, 2.489, 9.017], [2.033, 8.518, 11.228], [5.954, 4.105, 11.02], [3.667, 1.329, 8.641], [3.164, 6.14, 9.768], [2.744, 3.464, 5.567], [8.448, 7.494, 6.794], [9.048, 7.489, 13.326], [2.178, 9.867, 12.096], [3.612, 7.319, 6.524], [2.106, 4.612, 13.077], [7.721, 10.218, 6.055], [0.664, 5.128, 5.875], [2.115, 6.365, 8.572], [6.062, 6.389, 8.262], [9.266, 2.566, 12.055], [2.249, 4.91, 6.116], [8.604, 1.15, 8.349], [9.87, 1.815, 5.891], [3.522, 3.529, 11.066], [0.855, 8.609, 10.064], [9.119, 7.294, 10.653], [9.361, 3.34, 5.554], [0.924, 1.578, 5.426], [7.606, 2.42, 8.164], [9.434, 7.773, 8.071], [8.337, 8.736, 5.753], [10.211, 7.548, 9.487], [4.711, 6.505, 7.402], [5.598, 1.576, 11.379], [7.852, 10.403, 7.668], [8.082, 0.29, 12.181], [9.651, 4.77, 6.297], [9.295, 4.494, 7.87], [0.633, 6.26, 9.184], [6.132, 10.405, 5.71], [3.072, 6.178, 5.468], [9.646, 5.206, 12.213], [4.128, 8.732, 5.938], [7.008, 7.414, 7.487], [8.808, 6.131, 5.963], [6.715, 4.896, 8.252], [2.352, 7.602, 7.533], [1.658, 7.243, 12.14], [8.712, 0.802, 5.312], [3.557, 8.426, 10.63], [2.51, 1.845, 7.623], [8.738, 0.929, 9.89], [7.213, 6.133, 12.054], [0.817, 3.74, 10.894], [9.244, 1.436, 24.36], [3.747, 6.588, 20.281], [9.085, 10.044, 20.33], [3.786, 0.016, 15.681], [9.592, 8.854, 15.566], [9.213, 3.187, 22.405], [8.971, 6.101, 15.959], [6.37, 7.001, 15.182], [1.559, 8.422, 24.433], [5.32, 6.653, 18.995], [7.892, 8.271, 20.458], [2.516, 10.098, 18.676], [5.368, 4.924, 22.89], [9.247, 8.429, 24.369], [9.211, 10.176, 22.413], [2.621, 4.778, 20.114], [6.488, 3.178, 22.593], [3.998, 1.429, 24.372], [9.216, 6.686, 22.404], [2.502, 1.327, 20.587], [1.243, 6.681, 22.604], [3.7, 3.08, 20.245], [5.484, 9.581, 12.535], [0.575, 3.169, 19.234], [3.999, 8.42, 24.36], [7.957, 6.678, 23.986], [7.132, 9.01, 17.09], [10.624, 4.933, 22.891], [10.406, 8.413, 20.779], [4.904, 9.89, 18.507], [7.952, 3.182, 23.986], [3.964, 6.658, 22.412], [9.098, 6.637, 20.229], [3.776, 10.145, 20.348], [10.624, 8.428, 22.902], [3.958, 10.181, 22.415], [3.959, 3.169, 22.406], [3.997, 4.916, 24.366], [10.624, 1.43, 22.898], [1.557, 1.43, 24.428], [1.554, 4.93, 24.424], [7.955, 10.18, 23.994], [6.458, 8.409, 19.054], [4.7, 5.164, 16.479], [1.236, 3.18, 22.607], [2.708, 10.176, 24.003], [6.808, 8.426, 24.417], [1.237, 10.177, 22.62], [9.3, 3.388, 20.2], [6.359, 4.872, 19.122], [6.803, 4.929, 24.415], [2.628, 8.429, 20.615], [9.244, 4.937, 24.356], [1.085, 5.167, 18.717], [6.235, 1.479, 18.772], [10.033, 1.386, 20.672], [7.376, -0.102, 19.357], [2.707, 6.672, 23.996], [1.235, 8.426, 19.113], [5.031, 4.882, 20.81], [5.367, 1.43, 22.895], [10.457, 5.116, 20.755], [6.805, 1.435, 24.419], [10.412, 10.061, 18.818], [7.134, 4.63, 17.254], [5.375, 8.424, 22.893], [1.136, 1.279, 18.96], [6.483, 10.179, 22.609], [10.456, 6.95, 18.688], [2.708, 3.176, 23.994], [6.489, 6.674, 22.595], [5.202, 3.267, 18.875], [5.377, 1.584, 13.968], [2.965, 2.37, 18.394], [2.023, 6.29, 13.557], [1.897, 8.669, 16.844], [4.694, 1.551, 15.597], [2.255, 2.875, 16.828], [3.504, 6.779, 14.32], [0.836, 6.608, 14.765], [5.931, 1.457, 16.768], [4.459, 7.97, 16.702], [6.303, 0.501, 12.801], [5.576, 4.738, 13.671], [5.184, 8.532, 20.734], [8.691, 0.794, 16.716], [1.712, 4.507, 16.952], [3.476, 2.777, 15.547], [3.496, 9.327, 17.041], [9.493, 4.745, 18.293], [7.726, 2.63, 19.279], [8.115, 9.914, 15.96], [5.144, 1.316, 20.597], [7.856, 4.997, 20.471], [9.734, 7.225, 14.911], [7.841, 6.743, 18.433], [1.079, 1.597, 16.929], [5.034, 5.967, 15.042], [7.167, 10.345, 14.483], [2.464, 6.804, 18.719]]}, "run_times": ["melt and quench of 2 cells with the learned potential PET-MAD, 64 runs (172 atoms): 2,213 to 8,244 s each on 4 vCPUs (AMD EPYC, Intel Xeon).", "r²SCAN relaxation, 128 runs (172 atoms): 115 to 1,035 s each on 16 vCPUs (AMD EPYC, Intel Xeon).", "HSE06 single point, 4 runs (172 atoms): 483 to 725 s each on 16 vCPUs (AMD EPYC, Intel Xeon)."]}